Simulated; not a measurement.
{"material": "amorphous Zn₀.₇La₀.₃O₀.₈₄N₀.₂₁ on 4H-SiC", "family": "amorphous insulators on GaN and silicon carbide", "design": {"channel": "4H-SiC", "host": "Zn", "guest": "La", "share": 0.3, "nitrogen": 0.2}, "what": "one periodic stack of amorphous Zn₀.₇La₀.₃O₀.₈₄N₀.₂₁ and 4H-SiC(0001), with two interfaces", "formula": "La17Zn40C120H24N15O55Si120", "method": "Quenched from the melt with the learned potential PET-MAD, and partly relaxed in r²SCAN with the channel's inner planes held. The barriers use this stack's line-up, HSE06 edges for the channel, and dielectric-dependent PBE0 edges for the vibrating glass. The channel is two mirrored halves, whose backs are capped with hydrogen and face each other across a gap.", "check_against_measurements": {"summary": "Barriers for holes were compared with 18 photoemission values from three groups, mostly of simple oxides on GaN. A change of insulator within one group's values was 0.63 eV off, against 1.03 eV for predicting no change, but among the metal oxides alone it was hardly better than predicting no change. Barriers for electrons failed the same check (1.6 eV off, no better than no change), and oxynitrides, the interface's own dipole and the other properties are unchecked.", "properties": {"barrier for holes": {"bar": "missed, with an error in a change of 0.63 eV, where 0.5 was allowed and predicting no change gives 1.03", "least_change_taken_as_resolved": "0.65 eV"}}, "failed": {"barrier for electrons": "an error in a change of 1.63 eV, against a bar of 0.50 and 1.60 for predicting no change"}}, "known_limit": "Against 12 measured cases on GaN and SiC, ten of this method's conduction edges were within about 0.8 eV, as often high as low. MgO's was about 3 eV too low, and that of an oxide of Al and Ti 1.5 eV too high. So a change in the barrier for electrons between insulators was no better than predicting none.", "caveats": ["By our own rule, a cell is partly crystallised if its cations' strongest Bragg peak is over half a perfect crystal's. Glassy ones have 0.15 to 0.4 of it, and some lie between.", "The hybrid's gaps of these glasses can miss those of real films by about 2 eV either way. Silica's is 9.9 eV against a measured 8.9 (Afanas'ev and Stesmans, 2000), and MgO's barriers on GaN are 2.3 eV for holes and 0.1 for electrons, against a measured 1.2 and 2.8 (Supardan and colleagues, 2019)."], "quench_ps": 13.8, "partly_crystallised": false, "strongest_bragg_peak_of_the_cations": 0.173, "barriers_ev": {"electrons": -0.827, "holes": 0.718}, "r2scan_gap_at_one_k_point_ev": 1.384, "largest_force_left_ev_angstrom": 0.339, "structure_from_learned_potential": {"lattice_angstrom": [[9.228, 5.328, 0.0], [-9.228, 5.328, 0.0], [0.0, 0.0, 48.067]], "sites_fractional": [["Si", 0.0048, 0.505, 0.5704], ["Si", 0.1677, 0.8372, 0.5706], ["Si", 0.0072, 0.0093, 0.5709], ["Si", 0.1691, 0.3384, 0.57], ["Si", 0.3362, 0.6709, 0.5693], ["Si", 0.3358, 0.1713, 0.5695], ["Si", 0.5017, 0.5027, 0.5695], ["Si", 0.6703, 0.8372, 0.5704], ["Si", 0.5009, 0.0027, 0.5695], ["Si", 0.6698, 0.3355, 0.5701], ["Si", 0.836, 0.6688, 0.571], ["Si", 0.8374, 0.1727, 0.5698], ["C", 0.169, 0.6716, 0.5573], ["C", 0.3337, 0.0029, 0.5574], ["C", 0.1708, 0.1726, 0.5569], ["C", 0.3355, 0.5035, 0.5568], ["C", 0.5034, 0.837, 0.5568], ["C", 0.5029, 0.3361, 0.5571], ["C", 0.6698, 0.6697, 0.5576], ["C", 0.8375, 0.0043, 0.5578], ["C", 0.6685, 0.169, 0.557], ["C", 0.8366, 0.5028, 0.5576], ["C", 0.0016, 0.8378, 0.558], ["C", 0.0032, 0.3385, 0.557], ["Si", 0.1667, 0.6675, 0.5178], ["Si", 0.333, 0.0002, 0.5177], ["Si", 0.1672, 0.1676, 0.5176], ["Si", 0.3335, 0.5004, 0.5176], ["Si", 0.5008, 0.8339, 0.5176], ["Si", 0.5004, 0.3337, 0.5176], ["Si", 0.6673, 0.6673, 0.518], ["Si", 0.834, 0.0005, 0.5181], ["Si", 0.667, 0.167, 0.5177], ["Si", 0.8339, 0.5004, 0.518], ["Si", 0.0001, 0.834, 0.5182], ["Si", 0.0004, 0.3343, 0.5177], ["C", 0.1667, 0.5, 0.5048], ["C", 0.3333, 0.8333, 0.5048], ["C", 0.1667, 1.0, 0.5048], ["C", 0.3333, 0.3333, 0.5048], ["C", 0.5, 0.6667, 0.5048], ["C", 0.5, 0.1667, 0.5048], ["C", 0.6667, 0.5, 0.5048], ["C", 0.8333, 0.8333, 0.5048], ["C", 0.6667, 1.0, 0.5048], ["C", 0.8333, 0.3333, 0.5048], ["C", 0.0, 0.6667, 0.5048], ["C", 0.0, 0.1667, 0.5048], ["Si", 0.1667, 0.5, 0.4654], ["Si", 0.3333, 0.8333, 0.4654], ["Si", 0.1667, 1.0, 0.4654], ["Si", 0.3333, 0.3333, 0.4654], ["Si", 0.5, 0.6667, 0.4654], ["Si", 0.5, 0.1667, 0.4654], ["Si", 0.6667, 0.5, 0.4654], ["Si", 0.8333, 0.8333, 0.4654], ["Si", 0.6667, 1.0, 0.4654], ["Si", 0.8333, 0.3333, 0.4654], ["Si", 0.0, 0.6667, 0.4654], ["Si", 0.0, 0.1667, 0.4654], ["C", 0.1667, 0.6667, 0.4522], ["C", 0.3333, 0.0, 0.4522], ["C", 0.1667, 0.1667, 0.4522], ["C", 0.3333, 0.5, 0.4522], ["C", 0.5, 0.8333, 0.4522], ["C", 0.5, 0.3333, 0.4522], ["C", 0.6667, 0.6667, 0.4522], ["C", 0.8333, 0.0, 0.4522], ["C", 0.6667, 0.1667, 0.4522], ["C", 0.8333, 0.5, 0.4522], ["C", 0.0, 0.8333, 0.4522], ["C", 0.0, 0.3333, 0.4522], ["Si", 0.1667, 0.6667, 0.413], ["Si", 0.3333, 0.0, 0.413], ["Si", 0.1667, 0.1667, 0.413], ["Si", 0.3333, 0.5, 0.413], ["Si", 0.5, 0.8333, 0.413], ["Si", 0.5, 0.3333, 0.413], ["Si", 0.6667, 0.6667, 0.413], ["Si", 0.8333, 0.0, 0.413], ["Si", 0.6667, 0.1667, 0.413], ["Si", 0.8333, 0.5, 0.413], ["Si", 0.0, 0.8333, 0.413], ["Si", 0.0, 0.3333, 0.413], ["C", 1.0, 0.5, 0.4], ["C", 0.1667, 0.8333, 0.4], ["C", 0.0, 0.0, 0.4], ["C", 0.1667, 0.3333, 0.4], ["C", 0.3333, 0.6667, 0.4], ["C", 0.3333, 0.1667, 0.4], ["C", 0.5, 0.5, 0.4], ["C", 0.6667, 0.8333, 0.4], ["C", 0.5, 1.0, 0.4], ["C", 0.6667, 0.3333, 0.4], ["C", 0.8333, 0.6667, 0.4], ["C", 0.8333, 0.1667, 0.4], ["Si", 1.0, 0.5, 0.3606], ["Si", 0.1667, 0.8333, 0.3606], ["Si", 0.0, 0.0, 0.3606], ["Si", 0.1667, 0.3333, 0.3606], ["Si", 0.3333, 0.6667, 0.3606], ["Si", 0.3333, 0.1667, 0.3606], ["Si", 0.5, 0.5, 0.3606], ["Si", 0.6667, 0.8333, 0.3606], ["Si", 0.5, 1.0, 0.3606], ["Si", 0.6667, 0.3333, 0.3606], ["Si", 0.8333, 0.6667, 0.3606], ["Si", 0.8333, 0.1667, 0.3606], ["C", 0.1667, 0.6667, 0.3475], ["C", 0.3333, 0.0, 0.3475], ["C", 0.1667, 0.1667, 0.3475], ["C", 0.3333, 0.5, 0.3475], ["C", 0.5, 0.8333, 0.3475], ["C", 0.5, 0.3333, 0.3475], ["C", 0.6667, 0.6667, 0.3475], ["C", 0.8333, 0.0, 0.3475], ["C", 0.6667, 0.1667, 0.3475], ["C", 0.8333, 0.5, 0.3475], ["C", 0.0, 0.8333, 0.3475], ["C", 0.0, 0.3333, 0.3475], ["H", 0.1667, 0.6667, 0.3252], ["H", 0.3333, 0.0, 0.3252], ["H", 0.1667, 0.1667, 0.3252], ["H", 0.3333, 0.5, 0.3252], ["H", 0.5, 0.8333, 0.3252], ["H", 0.5, 0.3333, 0.3252], ["H", 0.6667, 0.6667, 0.3252], ["H", 0.8333, 0.0, 0.3252], ["H", 0.6667, 0.1667, 0.3252], ["H", 0.8333, 0.5, 0.3252], ["H", 0.0, 0.8333, 0.3252], ["H", 0.0, 0.3333, 0.3252], ["Si", 0.0006, 0.5024, 0.0001], ["Si", 0.1683, 0.8375, 0.9985], ["Si", 0.0007, 0.0016, 0.0017], ["Si", 0.1692, 0.3351, 0.9997], ["Si", 0.3274, 0.6621, 0.0004], ["Si", 0.3373, 0.1708, 0.9983], ["Si", 0.4995, 0.5026, 0.9967], ["Si", 0.6672, 0.8349, 0.9999], ["Si", 0.5033, 0.0015, 0.9981], ["Si", 0.6693, 0.3356, 0.0011], ["Si", 0.8335, 0.6698, 0.9996], ["Si", 0.8353, 0.1688, 0.9993], ["C", 0.1653, 0.6698, 0.0132], ["C", 0.3359, 0.0028, 0.012], ["C", 0.1704, 0.1692, 0.0132], ["C", 0.3337, 0.4996, 0.013], ["C", 0.4984, 0.8323, 0.0126], ["C", 0.5012, 0.3367, 0.0125], ["C", 0.6661, 0.6677, 0.0125], ["C", 0.8323, 0.0014, 0.0136], ["C", 0.6681, 0.1671, 0.0131], ["C", 0.8349, 0.5038, 0.0134], ["C", 0.0012, 0.8341, 0.0135], ["C", 0.0018, 0.3355, 0.013], ["Si", 0.1663, 0.6675, 0.0522], ["Si", 0.334, 0.0006, 0.0515], ["Si", 0.1674, 0.1669, 0.0522], ["Si", 0.3337, 0.4997, 0.052], ["Si", 0.4997, 0.8333, 0.0519], ["Si", 0.4997, 0.334, 0.0517], ["Si", 0.6661, 0.6664, 0.0518], ["Si", 0.8332, 0.0002, 0.0524], ["Si", 0.6667, 0.1662, 0.0521], ["Si", 0.8337, 0.501, 0.0523], ["Si", 0.0003, 0.8335, 0.0524], ["Si", 0.0003, 0.3337, 0.0521], ["C", 0.1667, 0.5, 0.0654], ["C", 0.3333, 0.8333, 0.0654], ["C", 0.1667, 1.0, 0.0654], ["C", 0.3333, 0.3333, 0.0654], ["C", 0.5, 0.6667, 0.0654], ["C", 0.5, 0.1667, 0.0654], ["C", 0.6667, 0.5, 0.0654], ["C", 0.8333, 0.8333, 0.0654], ["C", 0.6667, 1.0, 0.0654], ["C", 0.8333, 0.3333, 0.0654], ["C", 0.0, 0.6667, 0.0654], ["C", 0.0, 0.1667, 0.0654], ["Si", 0.1667, 0.5, 0.1048], ["Si", 0.3333, 0.8333, 0.1048], ["Si", 0.1667, 1.0, 0.1048], ["Si", 0.3333, 0.3333, 0.1048], ["Si", 0.5, 0.6667, 0.1048], ["Si", 0.5, 0.1667, 0.1048], ["Si", 0.6667, 0.5, 0.1048], ["Si", 0.8333, 0.8333, 0.1048], ["Si", 0.6667, 1.0, 0.1048], ["Si", 0.8333, 0.3333, 0.1048], ["Si", 0.0, 0.6667, 0.1048], ["Si", 0.0, 0.1667, 0.1048], ["C", 0.1667, 0.6667, 0.1179], ["C", 0.3333, 0.0, 0.1179], ["C", 0.1667, 0.1667, 0.1179], ["C", 0.3333, 0.5, 0.1179], ["C", 0.5, 0.8333, 0.1179], ["C", 0.5, 0.3333, 0.1179], ["C", 0.6667, 0.6667, 0.1179], ["C", 0.8333, 0.0, 0.1179], ["C", 0.6667, 0.1667, 0.1179], ["C", 0.8333, 0.5, 0.1179], ["C", 0.0, 0.8333, 0.1179], ["C", 0.0, 0.3333, 0.1179], ["Si", 0.1667, 0.6667, 0.1572], ["Si", 0.3333, 0.0, 0.1572], ["Si", 0.1667, 0.1667, 0.1572], ["Si", 0.3333, 0.5, 0.1572], ["Si", 0.5, 0.8333, 0.1572], ["Si", 0.5, 0.3333, 0.1572], ["Si", 0.6667, 0.6667, 0.1572], ["Si", 0.8333, 0.0, 0.1572], ["Si", 0.6667, 0.1667, 0.1572], ["Si", 0.8333, 0.5, 0.1572], ["Si", 0.0, 0.8333, 0.1572], ["Si", 0.0, 0.3333, 0.1572], ["C", 1.0, 0.5, 0.1701], ["C", 0.1667, 0.8333, 0.1701], ["C", 0.0, 0.0, 0.1701], ["C", 0.1667, 0.3333, 0.1701], ["C", 0.3333, 0.6667, 0.1701], ["C", 0.3333, 0.1667, 0.1701], ["C", 0.5, 0.5, 0.1701], ["C", 0.6667, 0.8333, 0.1701], ["C", 0.5, 1.0, 0.1701], ["C", 0.6667, 0.3333, 0.1701], ["C", 0.8333, 0.6667, 0.1701], ["C", 0.8333, 0.1667, 0.1701], ["Si", 1.0, 0.5, 0.2095], ["Si", 0.1667, 0.8333, 0.2095], ["Si", 0.0, 0.0, 0.2095], ["Si", 0.1667, 0.3333, 0.2095], ["Si", 0.3333, 0.6667, 0.2095], ["Si", 0.3333, 0.1667, 0.2095], ["Si", 0.5, 0.5, 0.2095], ["Si", 0.6667, 0.8333, 0.2095], ["Si", 0.5, 1.0, 0.2095], ["Si", 0.6667, 0.3333, 0.2095], ["Si", 0.8333, 0.6667, 0.2095], ["Si", 0.8333, 0.1667, 0.2095], ["C", 0.1667, 0.6667, 0.2227], ["C", 0.3333, 0.0, 0.2227], ["C", 0.1667, 0.1667, 0.2227], ["C", 0.3333, 0.5, 0.2227], ["C", 0.5, 0.8333, 0.2227], ["C", 0.5, 0.3333, 0.2227], ["C", 0.6667, 0.6667, 0.2227], ["C", 0.8333, 0.0, 0.2227], ["C", 0.6667, 0.1667, 0.2227], ["C", 0.8333, 0.5, 0.2227], ["C", 0.0, 0.8333, 0.2227], ["C", 0.0, 0.3333, 0.2227], ["H", 0.1667, 0.6667, 0.2449], ["H", 0.3333, 0.0, 0.2449], ["H", 0.1667, 0.1667, 0.2449], ["H", 0.3333, 0.5, 0.2449], ["H", 0.5, 0.8333, 0.2449], ["H", 0.5, 0.3333, 0.2449], ["H", 0.6667, 0.6667, 0.2449], ["H", 0.8333, 0.0, 0.2449], ["H", 0.6667, 0.1667, 0.2449], ["H", 0.8333, 0.5, 0.2449], ["H", 0.0, 0.8333, 0.2449], ["H", 0.0, 0.3333, 0.2449], ["Zn", 0.5723, 0.6994, 0.7355], ["O", 0.9475, 0.8657, 0.6618], ["Zn", 0.0058, 0.1287, 0.9576], ["Zn", 0.3852, 0.0664, 0.7641], ["Zn", 0.9719, 0.8476, 0.624], ["O", 0.1238, 0.5073, 0.7208], ["O", 0.6856, 0.6289, 0.8498], ["O", 0.0629, 0.2766, 0.8942], ["O", 0.4346, 0.4532, 0.8157], ["O", 0.3931, 0.3676, 0.899], ["Zn", 0.0987, 0.6721, 0.9418], ["O", 0.0283, 0.0255, 0.6051], ["La", 0.1647, 0.366, 0.8457], ["O", 0.9931, 0.0118, 0.925], ["Zn", 0.5063, 0.3439, 0.6223], ["Zn", 0.216, 0.6726, 0.8767], ["Zn", 0.6941, 0.2648, 0.739], ["La", 0.2026, 0.9818, 0.824], ["O", 0.907, 0.5923, 0.6875], ["Zn", 0.4447, 0.812, 0.948], ["N", 0.5014, 0.8028, 0.7134], ["O", 0.0214, 0.9205, 0.7293], ["O", 0.1426, 0.47, 0.799], ["O", 0.4479, 0.7135, 0.917], ["Zn", 0.4368, 0.4548, 0.6714], ["La", 0.2785, 0.4808, 0.9264], ["O", 0.3226, 0.9436, 0.7285], ["La", 0.5417, 0.3524, 0.933], ["O", 0.4988, 0.6517, 0.6604], ["Zn", 0.0623, 0.5352, 0.6828], ["Zn", 0.0008, 0.887, 0.9554], ["N", 0.9495, 0.3498, 0.6625], ["Zn", 0.3429, 0.002, 0.6247], ["La", 0.6286, 0.6886, 0.8046], ["O", 0.3442, 0.1755, 0.9642], ["O", 0.8615, 0.0705, 0.7032], ["Zn", 0.161, 0.0969, 0.7457], ["N", 0.6951, 0.0126, 0.8975], ["Zn", 0.603, 0.1232, 0.9053], ["N", 0.2623, 0.8144, 0.8482], ["Zn", 0.779, 0.1858, 0.6786], ["O", 0.2815, 0.2882, 0.7281], ["O", 0.44, 0.6132, 0.7671], ["O", 0.8395, 0.18, 0.6038], ["La", 0.277, 0.3698, 0.7779], ["O", 0.5969, 0.8585, 0.8294], ["N", 0.07, 0.6085, 0.9047], ["Zn", 0.959, 0.4083, 0.8931], ["O", 0.0208, 0.1811, 0.7539], ["O", 0.303, 0.644, 0.9669], ["N", 0.635, 0.1923, 0.7029], ["Zn", 0.0075, 0.3255, 0.6264], ["O", 0.1678, 0.3233, 0.9658], ["La", 0.7297, 0.8544, 0.6781], ["O", 0.2461, 0.2985, 0.6626], ["O", 0.7259, 0.6852, 0.9081], ["Zn", 0.5214, 0.9899, 0.7128], ["O", 0.671, 0.842, 0.9656], ["Zn", 0.8408, 0.3337, 0.9474], ["Zn", 0.3407, 0.0032, 0.9451], ["La", 0.1962, 0.1182, 0.8953], ["O", 0.3188, 0.5675, 0.8696], ["O", 0.3639, 0.9074, 0.7881], ["Zn", 0.672, 0.0168, 0.6202], ["O", 0.4988, 0.5003, 0.6036], ["Zn", 0.6912, 0.0163, 0.9436], ["Zn", 0.8938, 0.0943, 0.9025], ["Zn", 0.7221, 0.5221, 0.6973], ["O", 0.7291, 0.3885, 0.8242], ["O", 0.665, 0.0006, 0.6585], ["N", 0.4976, 0.5061, 0.9615], ["O", 0.8401, 0.6891, 0.9656], ["La", 0.5132, 0.3623, 0.8506], ["O", 0.9579, 0.4036, 0.8519], ["La", 0.5768, 0.7478, 0.8783], ["Zn", 0.3815, 0.7277, 0.6804], ["Zn", 0.8703, 0.9897, 0.739], ["O", 0.5652, 0.5346, 0.7096], ["O", 0.3259, 0.0559, 0.661], ["O", 0.0154, 0.5107, 0.605], ["Zn", 0.1881, 0.1965, 0.6277], ["O", 0.3374, 0.6717, 0.6033], ["Zn", 0.9761, 0.4836, 0.7452], ["La", 0.8371, 0.4889, 0.6391], ["O", 0.5858, 0.393, 0.6601], ["La", 0.8973, 0.6927, 0.8808], ["O", 0.5007, 0.1192, 0.8445], ["O", 0.2347, 0.1111, 0.7824], ["La", 0.7406, 0.1641, 0.8443], ["N", 0.4054, 0.0839, 0.9067], ["O", 0.163, 0.3352, 0.6041], ["O", 0.6827, 0.3394, 0.9677], ["La", 0.9794, 0.538, 0.8099], ["O", 0.2565, 0.1977, 0.8483], ["N", 0.161, 0.8472, 0.9624], ["Zn", 0.925, 0.2349, 0.7821], ["O", 0.3393, 0.1751, 0.6047], ["O", 0.7559, 0.8012, 0.7569], ["La", 0.1347, 0.8728, 0.6892], ["La", 0.092, 0.2772, 0.7005], ["O", 0.0521, 0.9153, 0.8671], ["O", 0.8447, 0.6676, 0.6053], ["Zn", 0.4973, 0.665, 0.6212], ["Zn", 0.4233, 0.8636, 0.8232], ["O", 0.1684, 0.8395, 0.6056], ["Zn", 0.3707, 0.9704, 0.874], ["N", 0.8489, 0.1701, 0.9637], ["N", 0.9252, 0.1552, 0.8183], ["N", 0.2094, 0.7126, 0.6653], ["Zn", 0.4832, 0.3617, 0.7321], ["O", 0.9982, 0.502, 0.9662], ["O", 0.7587, 0.3307, 0.9092], ["N", 0.53, 0.27, 0.7594], ["O", 0.4975, 0.0038, 0.6037], ["N", 0.5088, 0.999, 0.9624], ["Zn", 0.6548, 0.3367, 0.7892], ["Zn", 0.95, 0.7923, 0.7624], ["Zn", 0.4977, 0.1903, 0.6779], ["Zn", 0.195, 0.6798, 0.6263], ["O", 0.0399, 0.6705, 0.765], ["O", 0.9409, 0.8316, 0.8034], ["N", 0.8347, 0.3438, 0.7693], ["Zn", 0.6635, 0.6764, 0.9457], ["La", 0.2992, 0.7344, 0.7523], ["O", 0.6662, 0.8381, 0.6047], ["Zn", 0.9277, 0.9939, 0.8092], ["O", 0.6692, 0.3391, 0.6043]]}, "structure_after_r2scan": {"lattice_angstrom": [[9.228, 5.328, 0.0], [-9.228, 5.328, 0.0], [0.0, 0.0, 48.067]], "sites_fractional": [["Si", 0.0011, 0.5016, 0.5704], ["Si", 0.1647, 0.8327, 0.5704], ["Si", 0.0041, 0.0051, 0.5712], ["Si", 0.166, 0.3353, 0.5705], ["Si", 0.334, 0.6682, 0.5694], ["Si", 0.3336, 0.1681, 0.5697], ["Si", 0.4995, 0.4989, 0.5694], ["Si", 0.6671, 0.8324, 0.5703], ["Si", 0.4989, 0.0006, 0.5696], ["Si", 0.6701, 0.3344, 0.5701], ["Si", 0.8327, 0.6652, 0.5701], ["Si", 0.8342, 0.1678, 0.5699], ["C", 0.1668, 0.668, 0.5572], ["C", 0.3314, 1.0, 0.5574], ["C", 0.1683, 0.1696, 0.5573], ["C", 0.3332, 0.5006, 0.557], ["C", 0.5012, 0.8347, 0.5569], ["C", 0.5014, 0.3329, 0.5571], ["C", 0.6666, 0.6661, 0.5571], ["C", 0.8351, 0.0003, 0.5578], ["C", 0.6668, 0.1667, 0.557], ["C", 0.835, 0.5005, 0.557], ["C", 0.9997, 0.8352, 0.5578], ["C", 0.0004, 0.3351, 0.5572], ["Si", 0.1664, 0.6668, 0.5178], ["Si", 0.3327, 0.9998, 0.5178], ["Si", 0.1668, 0.1671, 0.5179], ["Si", 0.3331, 0.4999, 0.5178], ["Si", 0.5004, 0.8336, 0.5178], ["Si", 0.5002, 0.3331, 0.5178], ["Si", 0.6667, 0.6667, 0.5179], ["Si", 0.8337, 0.9997, 0.5182], ["Si", 0.6667, 0.1667, 0.5178], ["Si", 0.8337, 0.4999, 0.5178], ["Si", 0.9998, 0.8338, 0.5181], ["Si", 0.0, 0.3337, 0.5179], ["C", 0.1667, 0.5, 0.5048], ["C", 0.3333, 0.8333, 0.5048], ["C", 0.1667, 1.0, 0.5048], ["C", 0.3333, 0.3333, 0.5048], ["C", 0.5, 0.6667, 0.5048], ["C", 0.5, 0.1667, 0.5048], ["C", 0.6667, 0.5, 0.5048], ["C", 0.8333, 0.8333, 0.5048], ["C", 0.6667, 1.0, 0.5048], ["C", 0.8333, 0.3333, 0.5048], ["C", 0.0, 0.6667, 0.5048], ["C", 0.0, 0.1667, 0.5048], ["Si", 0.1667, 0.5, 0.4654], ["Si", 0.3333, 0.8333, 0.4654], ["Si", 0.1667, 1.0, 0.4654], ["Si", 0.3333, 0.3333, 0.4654], ["Si", 0.5, 0.6667, 0.4654], ["Si", 0.5, 0.1667, 0.4654], ["Si", 0.6667, 0.5, 0.4654], ["Si", 0.8333, 0.8333, 0.4654], ["Si", 0.6667, 1.0, 0.4654], ["Si", 0.8333, 0.3333, 0.4654], ["Si", 0.0, 0.6667, 0.4654], ["Si", 0.0, 0.1667, 0.4654], ["C", 0.1667, 0.6667, 0.4522], ["C", 0.3333, 0.0, 0.4522], ["C", 0.1667, 0.1667, 0.4522], ["C", 0.3333, 0.5, 0.4522], ["C", 0.5, 0.8333, 0.4522], ["C", 0.5, 0.3333, 0.4522], ["C", 0.6667, 0.6667, 0.4522], ["C", 0.8333, 0.0, 0.4522], ["C", 0.6667, 0.1667, 0.4522], ["C", 0.8333, 0.5, 0.4522], ["C", 0.0, 0.8333, 0.4522], ["C", 0.0, 0.3333, 0.4522], ["Si", 0.1667, 0.6667, 0.413], ["Si", 0.3333, 0.0, 0.413], ["Si", 0.1667, 0.1667, 0.413], ["Si", 0.3333, 0.5, 0.413], ["Si", 0.5, 0.8333, 0.413], ["Si", 0.5, 0.3333, 0.413], ["Si", 0.6667, 0.6667, 0.413], ["Si", 0.8333, 0.0, 0.413], ["Si", 0.6667, 0.1667, 0.413], ["Si", 0.8333, 0.5, 0.413], ["Si", 0.0, 0.8333, 0.413], ["Si", 0.0, 0.3333, 0.413], ["C", 1.0, 0.5, 0.4], ["C", 0.1667, 0.8333, 0.4], ["C", 0.0, 0.0, 0.4], ["C", 0.1667, 0.3333, 0.4], ["C", 0.3333, 0.6667, 0.4], ["C", 0.3333, 0.1667, 0.4], ["C", 0.5, 0.5, 0.4], ["C", 0.6667, 0.8333, 0.4], ["C", 0.5, 1.0, 0.4], ["C", 0.6667, 0.3333, 0.4], ["C", 0.8333, 0.6667, 0.4], ["C", 0.8333, 0.1667, 0.4], ["Si", 1.0, 0.5, 0.3606], ["Si", 0.1667, 0.8333, 0.3606], ["Si", 0.0, 0.0, 0.3606], ["Si", 0.1667, 0.3333, 0.3606], ["Si", 0.3333, 0.6667, 0.3606], ["Si", 0.3333, 0.1667, 0.3606], ["Si", 0.5, 0.5, 0.3606], ["Si", 0.6667, 0.8333, 0.3606], ["Si", 0.5, 1.0, 0.3606], ["Si", 0.6667, 0.3333, 0.3606], ["Si", 0.8333, 0.6667, 0.3606], ["Si", 0.8333, 0.1667, 0.3606], ["C", 0.1667, 0.6667, 0.3475], ["C", 0.3333, 0.0, 0.3475], ["C", 0.1667, 0.1667, 0.3475], ["C", 0.3333, 0.5, 0.3475], ["C", 0.5, 0.8333, 0.3475], ["C", 0.5, 0.3333, 0.3475], ["C", 0.6667, 0.6667, 0.3475], ["C", 0.8333, 0.0, 0.3475], ["C", 0.6667, 0.1667, 0.3475], ["C", 0.8333, 0.5, 0.3475], ["C", 0.0, 0.8333, 0.3475], ["C", 0.0, 0.3333, 0.3475], ["H", 0.1667, 0.6667, 0.3252], ["H", 0.3333, 0.0, 0.3252], ["H", 0.1667, 0.1667, 0.3252], ["H", 0.3333, 0.5, 0.3252], ["H", 0.5, 0.8333, 0.3252], ["H", 0.5, 0.3333, 0.3252], ["H", 0.6667, 0.6667, 0.3252], ["H", 0.8333, 0.0, 0.3252], ["H", 0.6667, 0.1667, 0.3252], ["H", 0.8333, 0.5, 0.3252], ["H", 0.0, 0.8333, 0.3252], ["H", 0.0, 0.3333, 0.3252], ["Si", 0.9993, 0.5002, 0.9999], ["Si", 0.1681, 0.8338, 0.9986], ["Si", 0.9992, 0.9995, 0.008], ["Si", 0.1664, 0.335, 0.0001], ["Si", 0.3284, 0.661, 0.0001], ["Si", 0.3364, 0.1673, 0.9986], ["Si", 0.4964, 0.4987, 0.9968], ["Si", 0.6639, 0.8298, 0.9996], ["Si", 0.5018, 0.9989, 0.998], ["Si", 0.6672, 0.3336, 0.0014], ["Si", 0.8293, 0.6645, 1.0], ["Si", 0.8345, 0.1687, 0.9992], ["C", 0.1651, 0.6672, 0.0129], ["C", 0.3341, 0.9999, 0.012], ["C", 0.1679, 0.167, 0.0128], ["C", 0.3323, 0.4976, 0.0131], ["C", 0.4984, 0.8308, 0.0124], ["C", 0.4987, 0.3338, 0.0126], ["C", 0.6639, 0.6646, 0.0125], ["C", 0.8312, 0.9991, 0.013], ["C", 0.6669, 0.165, 0.013], ["C", 0.8341, 0.5018, 0.0135], ["C", 0.9996, 0.8317, 0.013], ["C", 1.0, 0.3336, 0.0131], ["Si", 0.1667, 0.667, 0.052], ["Si", 0.3345, 1.0, 0.0515], ["Si", 0.1678, 0.1674, 0.053], ["Si", 0.3335, 0.4999, 0.052], ["Si", 0.4992, 0.8324, 0.0518], ["Si", 0.4997, 0.3336, 0.0518], ["Si", 0.6647, 0.665, 0.0518], ["Si", 0.8321, 0.9998, 0.0531], ["Si", 0.6665, 0.1662, 0.052], ["Si", 0.8333, 0.5003, 0.0524], ["Si", 1.0, 0.8323, 0.0531], ["Si", 0.9998, 0.3341, 0.0522], ["C", 0.1667, 0.5, 0.0654], ["C", 0.3333, 0.8333, 0.0654], ["C", 0.1667, 1.0, 0.0654], ["C", 0.3333, 0.3333, 0.0654], ["C", 0.5, 0.6667, 0.0654], ["C", 0.5, 0.1667, 0.0654], ["C", 0.6667, 0.5, 0.0654], ["C", 0.8333, 0.8333, 0.0654], ["C", 0.6667, 1.0, 0.0654], ["C", 0.8333, 0.3333, 0.0654], ["C", 0.0, 0.6667, 0.0654], ["C", 0.0, 0.1667, 0.0654], ["Si", 0.1667, 0.5, 0.1048], ["Si", 0.3333, 0.8333, 0.1048], ["Si", 0.1667, 1.0, 0.1048], ["Si", 0.3333, 0.3333, 0.1048], ["Si", 0.5, 0.6667, 0.1048], ["Si", 0.5, 0.1667, 0.1048], ["Si", 0.6667, 0.5, 0.1048], ["Si", 0.8333, 0.8333, 0.1048], ["Si", 0.6667, 1.0, 0.1048], ["Si", 0.8333, 0.3333, 0.1048], ["Si", 0.0, 0.6667, 0.1048], ["Si", 0.0, 0.1667, 0.1048], ["C", 0.1667, 0.6667, 0.1179], ["C", 0.3333, 0.0, 0.1179], ["C", 0.1667, 0.1667, 0.1179], ["C", 0.3333, 0.5, 0.1179], ["C", 0.5, 0.8333, 0.1179], ["C", 0.5, 0.3333, 0.1179], ["C", 0.6667, 0.6667, 0.1179], ["C", 0.8333, 0.0, 0.1179], ["C", 0.6667, 0.1667, 0.1179], ["C", 0.8333, 0.5, 0.1179], ["C", 0.0, 0.8333, 0.1179], ["C", 0.0, 0.3333, 0.1179], ["Si", 0.1667, 0.6667, 0.1572], ["Si", 0.3333, 0.0, 0.1572], ["Si", 0.1667, 0.1667, 0.1572], ["Si", 0.3333, 0.5, 0.1572], ["Si", 0.5, 0.8333, 0.1572], ["Si", 0.5, 0.3333, 0.1572], ["Si", 0.6667, 0.6667, 0.1572], ["Si", 0.8333, 0.0, 0.1572], ["Si", 0.6667, 0.1667, 0.1572], ["Si", 0.8333, 0.5, 0.1572], ["Si", 0.0, 0.8333, 0.1572], ["Si", 0.0, 0.3333, 0.1572], ["C", 1.0, 0.5, 0.1701], ["C", 0.1667, 0.8333, 0.1701], ["C", 0.0, 0.0, 0.1701], ["C", 0.1667, 0.3333, 0.1701], ["C", 0.3333, 0.6667, 0.1701], ["C", 0.3333, 0.1667, 0.1701], ["C", 0.5, 0.5, 0.1701], ["C", 0.6667, 0.8333, 0.1701], ["C", 0.5, 1.0, 0.1701], ["C", 0.6667, 0.3333, 0.1701], ["C", 0.8333, 0.6667, 0.1701], ["C", 0.8333, 0.1667, 0.1701], ["Si", 1.0, 0.5, 0.2095], ["Si", 0.1667, 0.8333, 0.2095], ["Si", 0.0, 0.0, 0.2095], ["Si", 0.1667, 0.3333, 0.2095], ["Si", 0.3333, 0.6667, 0.2095], ["Si", 0.3333, 0.1667, 0.2095], ["Si", 0.5, 0.5, 0.2095], ["Si", 0.6667, 0.8333, 0.2095], ["Si", 0.5, 1.0, 0.2095], ["Si", 0.6667, 0.3333, 0.2095], ["Si", 0.8333, 0.6667, 0.2095], ["Si", 0.8333, 0.1667, 0.2095], ["C", 0.1667, 0.6667, 0.2227], ["C", 0.3333, 0.0, 0.2227], ["C", 0.1667, 0.1667, 0.2227], ["C", 0.3333, 0.5, 0.2227], ["C", 0.5, 0.8333, 0.2227], ["C", 0.5, 0.3333, 0.2227], ["C", 0.6667, 0.6667, 0.2227], ["C", 0.8333, 0.0, 0.2227], ["C", 0.6667, 0.1667, 0.2227], ["C", 0.8333, 0.5, 0.2227], ["C", 0.0, 0.8333, 0.2227], ["C", 0.0, 0.3333, 0.2227], ["H", 0.1667, 0.6667, 0.2449], ["H", 0.3333, 0.0, 0.2449], ["H", 0.1667, 0.1667, 0.2449], ["H", 0.3333, 0.5, 0.2449], ["H", 0.5, 0.8333, 0.2449], ["H", 0.5, 0.3333, 0.2449], ["H", 0.6667, 0.6667, 0.2449], ["H", 0.8333, 0.0, 0.2449], ["H", 0.6667, 0.1667, 0.2449], ["H", 0.8333, 0.5, 0.2449], ["H", 0.0, 0.8333, 0.2449], ["H", 0.0, 0.3333, 0.2449], ["Zn", 0.554, 0.6602, 0.7337], ["O", 0.9108, 0.7689, 0.6595], ["Zn", 0.0075, 0.1603, 0.95], ["Zn", 0.3576, 0.0277, 0.764], ["Zn", 0.9747, 0.8394, 0.6232], ["O", 0.1138, 0.4828, 0.7216], ["O", 0.6624, 0.615, 0.8495], ["O", 0.0635, 0.2628, 0.902], ["O", 0.4393, 0.4309, 0.8118], ["O", 0.3857, 0.3616, 0.9001], ["Zn", 0.082, 0.6615, 0.9407], ["O", 0.0237, 0.0173, 0.6058], ["La", 0.1399, 0.3501, 0.847], ["O", 0.9915, 0.0011, 0.9299], ["Zn", 0.5069, 0.3368, 0.6214], ["Zn", 0.2113, 0.6654, 0.8806], ["Zn", 0.6784, 0.229, 0.739], ["La", 0.1854, 0.9674, 0.8248], ["O", 0.8887, 0.544, 0.7018], ["Zn", 0.4166, 0.814, 0.9449], ["N", 0.4973, 0.7812, 0.7124], ["O", 0.0055, 0.8969, 0.7282], ["O", 0.1399, 0.4614, 0.8011], ["O", 0.3848, 0.7212, 0.9111], ["Zn", 0.431, 0.4337, 0.6734], ["La", 0.2851, 0.4786, 0.9275], ["O", 0.3082, 0.9123, 0.7271], ["La", 0.5338, 0.3393, 0.9326], ["O", 0.4832, 0.6269, 0.6601], ["Zn", 0.0477, 0.5103, 0.6839], ["Zn", 0.9952, 0.859, 0.9512], ["N", 0.9295, 0.337, 0.6617], ["Zn", 0.3345, 0.9922, 0.624], ["La", 0.6131, 0.6729, 0.8036], ["O", 0.3369, 0.1705, 0.9647], ["O", 0.8512, 0.0419, 0.7], ["Zn", 0.1353, 0.0714, 0.7466], ["N", 0.6821, 0.9951, 0.8984], ["Zn", 0.5854, 0.1028, 0.9051], ["N", 0.2374, 0.7975, 0.8499], ["Zn", 0.7668, 0.1622, 0.6766], ["O", 0.2621, 0.2659, 0.7304], ["O", 0.422, 0.5857, 0.7658], ["O", 0.8341, 0.1686, 0.6038], ["La", 0.2585, 0.3463, 0.7795], ["O", 0.572, 0.8378, 0.8302], ["N", 0.0368, 0.6088, 0.9031], ["Zn", 0.9238, 0.4121, 0.8923], ["O", 0.9902, 0.1452, 0.7522], ["O", 0.31, 0.6436, 0.9666], ["N", 0.6231, 0.1794, 0.7007], ["Zn", 0.9966, 0.3203, 0.6261], ["O", 0.1676, 0.325, 0.9663], ["La", 0.7126, 0.8231, 0.6762], ["O", 0.2376, 0.2804, 0.6642], ["O", 0.7103, 0.6805, 0.9078], ["Zn", 0.5077, 0.9667, 0.712], ["O", 0.6732, 0.8374, 0.9655], ["Zn", 0.8313, 0.3292, 0.9479], ["Zn", 0.3327, 0.0016, 0.9454], ["La", 0.1851, 0.1103, 0.8959], ["O", 0.3045, 0.5489, 0.8686], ["O", 0.3401, 0.8709, 0.7879], ["Zn", 0.6657, 0.0062, 0.6201], ["O", 0.4958, 0.493, 0.6035], ["Zn", 0.683, 0.0044, 0.9445], ["Zn", 0.8779, 0.109, 0.9004], ["Zn", 0.6855, 0.4192, 0.6987], ["O", 0.7153, 0.3694, 0.8224], ["O", 0.6449, 0.9744, 0.6581], ["N", 0.4933, 0.5007, 0.9612], ["O", 0.836, 0.6815, 0.9659], ["La", 0.5012, 0.3476, 0.8499], ["O", 0.9255, 0.3588, 0.8545], ["La", 0.5567, 0.735, 0.8778], ["Zn", 0.367, 0.7054, 0.6807], ["Zn", 0.8461, 0.9556, 0.7363], ["O", 0.5531, 0.4945, 0.7092], ["O", 0.2976, 0.0268, 0.6605], ["O", 0.0071, 0.5058, 0.6051], ["Zn", 0.1865, 0.1953, 0.6278], ["O", 0.3343, 0.6692, 0.6035], ["Zn", 0.9386, 0.4834, 0.7382], ["La", 0.8351, 0.502, 0.6399], ["O", 0.5767, 0.3676, 0.6596], ["La", 0.8804, 0.6915, 0.878], ["O", 0.4807, 0.1047, 0.8449], ["O", 0.2145, 0.0841, 0.7825], ["La", 0.7146, 0.137, 0.8405], ["N", 0.3921, 0.0752, 0.9068], ["O", 0.1572, 0.3305, 0.6046], ["O", 0.6782, 0.3399, 0.968], ["La", 0.9633, 0.5156, 0.806], ["O", 0.2436, 0.1916, 0.8482], ["N", 0.1581, 0.8382, 0.9625], ["Zn", 0.9003, 0.2111, 0.779], ["O", 0.3359, 0.1697, 0.6048], ["O", 0.7381, 0.7707, 0.7557], ["La", 0.1185, 0.8412, 0.6908], ["La", 0.0794, 0.2589, 0.702], ["O", 0.0314, 0.9179, 0.867], ["O", 0.8375, 0.6618, 0.604], ["Zn", 0.4896, 0.6541, 0.6212], ["Zn", 0.3891, 0.8279, 0.8242], ["O", 0.1618, 0.8307, 0.6054], ["Zn", 0.3549, 0.9551, 0.8747], ["N", 0.8429, 0.1663, 0.9635], ["N", 0.9091, 0.1378, 0.8154], ["N", 0.1919, 0.6868, 0.6656], ["Zn", 0.4619, 0.3286, 0.7336], ["O", 0.9958, 0.4963, 0.9659], ["O", 0.7364, 0.3119, 0.9109], ["N", 0.5108, 0.2255, 0.7583], ["O", 0.4944, 0.0019, 0.6038], ["N", 0.5047, 0.9972, 0.9621], ["Zn", 0.6347, 0.3112, 0.7878], ["Zn", 0.9282, 0.7668, 0.7615], ["Zn", 0.4725, 0.155, 0.6763], ["Zn", 0.1864, 0.6663, 0.6264], ["O", 0.0249, 0.6539, 0.764], ["O", 0.9221, 0.8098, 0.803], ["N", 0.827, 0.3337, 0.7667], ["Zn", 0.6612, 0.6701, 0.9461], ["La", 0.2808, 0.6994, 0.7519], ["O", 0.6606, 0.8283, 0.6046], ["Zn", 0.9143, 0.9767, 0.8068], ["O", 0.6747, 0.3421, 0.6043]]}, "definitions": "The barrier for holes is the channel's valence edge less the insulator's, and that for electrons is the insulator's conduction edge less the channel's. By our own rule, the glass's valence edge passes over one filled level for every 20 anions, which in oxides usually puts it 0.2 to 0.7 eV under the highest, and with nitrogen can put it further. Its conduction edge passes over up to as many empty levels that are spread over fewer than ten atoms.", "run_times": ["r²SCAN and HSE06 on the channel's crystal (8 atoms): 8 s on 16 vCPUs (Intel Xeon).", "melt, quench and vibrations of the glass with PET-MAD, 6 runs (123 atoms): 1,294 to 2,253 s each on 4 vCPUs (Intel Xeon).", "r²SCAN relaxation of the glass in the DFT code, 6 runs (123 atoms): 204 to 698 s each on 16 vCPUs (AMD EPYC, Intel Xeon).", "levels of the glass in the DFT code, once with HSE06 and twice with dielectric-dependent PBE0, 6 runs (123 atoms): 551 to 966 s each on 16 vCPUs (AMD EPYC, Intel Xeon).", "melt and quench of the insulator on the channel with PET-MAD, 10 runs (295 atoms): 627 to 1,708 s each on 16 vCPUs (AMD EPYC, Intel Xeon).", "r²SCAN relaxation of the stack in the DFT code, 10 runs (391 atoms): 242 to 934 s each on 16 vCPUs (AMD EPYC, Intel Xeon)."]}